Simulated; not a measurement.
{"material": "amorphous SiO₂/largely crystalline HfO₂ with an oxide layer of 50% Lu and 50% Pa", "family": "dipole layers between amorphous silica and largely crystalline hafnia", "design": {"dopant": "Lu", "codopant": "Pa", "share": 50}, "added_cations_1e14_per_cm2": {"Lu": 3.63, "Pa": 3.63}, "method": "Learned potentials made this structure. NEP89 quenched the two films, and PET-MAD relaxed them, and then, with every mass set to 25 u, melted the middle of the stack at 5000 K, held it at 3200 K for 4.5 ps, cooled it to 1400 K in 9 ps and then to 100 K, and relaxed it. r²SCAN at 500 eV (PAW, Γ point, dipole correction) then relaxed it for up to 12 steps, towards 0.12 eV/Å. Atoms tagged 0 stayed where the potentials put them, and those tagged 2 moved as one body. The undoped stacks' and crystalline oxides' values were calculated beforehand in the DFT code, with the same PAW files. A threshold shift is the vacuum step of a blank, which is the same stack with a layer of HfO₂, less this stack's.", "check_against_measurements": "This method missed its check: for six elements, differences between mean shifts were 0.32 V off, where 0.25 was allowed and predicting no change gives 0.44. That supports a large change's direction, and not its size. The other quantities are unchecked. No measured shift was compared for Lu. No measured shift was compared for Pa.", "limits": "There is no silicon channel, gate metal or fixed charge, and the layer was put at the interface by hand. The potentials have no explicit long-range electrostatics. PET-MAD's energies favour large dipoles more than r²SCAN's do, so it probably exaggerates differences between layers. The slab's free faces can set its gap. The melt's height is fixed by an assumed volume for each oxide, which the added thickness mostly repeats.", "note": "This is one small glass. Its step scatters from glass to glass by 0.6 to 1.2 V, depending on the layer, so only the mean of many is a prediction. A state's shares are as the DFT code divides it among the atoms, and another division would give other shares.", "zero_of_the_shifts": "The blank only adds HfO₂ to HfO₂, which should shift nothing, yet its vacuum step lies 0.26 ± 0.05 V from that of the stack with no layer, for an unknown cause. So the zero of these shifts is unsure by about that much, and those from the blank were mostly more negative than the measured ones.", "threshold_shift_of_all_cells_V": {"mean": 0.011, "standard_error": 0.061, "cells": 128, "mean_from_the_stack_with_no_layer": 0.276}, "r2SCAN": {"vacuum_step_hafnia_less_silica_eV": -1.765, "slab_gap_eV": 2.925, "highest_filled_state_shares": {"Si": 0.0, "O": 0.87, "Hf": 0.02, "Pa": 0.08, "Lu": 0.02}, "lowest_empty_state_shares": {"Si": 0.0, "O": 0.1, "Hf": 0.0, "Pa": 0.89, "Lu": 0.0}, "threshold_shift_V": -0.014, "largest_force_left_eV_per_angstrom": 1.338, "dopants": {"Lu": {"effective_coordination_number": 4.95, "oxygen_bond_angstrom": 2.215, "share_of_its_oxygens_on_Si": 0.67, "share_of_its_oxygens_on_Hf": 0.48}, "Pa": {"effective_coordination_number": 4.83, "oxygen_bond_angstrom": 2.16, "share_of_its_oxygens_on_Si": 0.32, "share_of_its_oxygens_on_Hf": 0.53}}, "Si_O_Si_bridges": 37, "oxygens_on_one_Si": 22, "O_O_bonds": 0}, "structure_from_the_learned_potentials": {"cell_angstrom": [10.5, 10.5, 29.0], "elements": "Si O O Si O O O O O O O O O O Si O O O O Si O Si O Si O O O Si O O Si O Si Si O O O O O Si O O Si Si Si Si Si O O O O O O Si Si O O O Si Si Si Si O O O O O O Si Si O O O O O Hf O O Hf Hf O O O Hf Hf O Hf O Hf O O Hf O O O O O O O O O O Hf Hf O Hf O Hf Hf Hf O O Hf O O O O O O O O Hf O O O O O O Hf O O Hf O Hf Hf O Hf O Hf Hf Hf O O O O Pa Pa O O O O O O O O Lu Lu O Pa O O O Pa Lu O O Lu O", "tags": "011000001100101101111111010100100110011011101011111001101100001100000110122221121212221222111222221221211121111121112211121121211222111122212122111111111111111111111111", "positions_angstrom": [[5.218, 5.362, 7.791], [1.516, 6.66, 11.635], [10.267, 3.47, 9.091], [4.324, 3.213, 5.902], [1.137, 1.319, 5.718], [6.629, 0.207, 5.92], [0.399, 10.289, 7.872], [4.559, 6.758, 7.232], [1.904, 1.722, 9.718], [5.652, 1.298, 12.614], [2.836, 3.386, 5.26], [2.194, 7.564, 6.448], [10.352, 6.0, 9.669], [7.838, 1.337, 8.038], [1.371, 3.137, 9.158], [8.019, 4.791, 9.698], [4.456, 1.588, 6.031], [8.836, 9.398, 9.066], [6.721, 6.477, 11.372], [5.77, 7.897, 11.511], [5.452, 5.356, 9.384], [4.506, 9.708, 9.268], [3.799, 0.078, 10.442], [10.312, 7.252, 15.444], [0.028, 6.51, 5.299], [9.974, 5.049, 12.827], [10.154, 7.907, 7.453], [0.31, 7.16, 10.691], [5.563, 3.87, 5.026], [4.366, 4.037, 7.325], [2.595, 1.023, 10.991], [4.326, 9.26, 6.079], [7.028, 4.199, 5.728], [9.483, 4.875, 8.933], [8.706, 6.849, 15.422], [3.38, 8.829, 8.444], [7.637, 2.713, 5.936], [5.518, 8.668, 10.063], [7.752, 2.541, 13.086], [1.472, 2.885, 5.996], [6.453, 5.63, 15.678], [9.725, 1.064, 9.989], [7.297, 6.856, 16.335], [0.607, 7.782, 6.13], [1.263, 2.105, 15.67], [0.201, 0.11, 6.251], [10.422, 0.953, 11.423], [0.588, 5.968, 16.026], [1.316, 0.115, 11.52], [5.303, 3.298, 14.079], [7.3, 0.472, 10.56], [1.792, 2.91, 7.588], [9.182, 0.542, 5.939], [6.62, 5.084, 10.478], [8.361, 0.447, 9.346], [9.522, 5.233, 7.349], [6.162, 3.902, 11.517], [9.395, 0.296, 12.528], [10.381, 8.952, 8.685], [7.81, 1.194, 6.436], [5.103, 0.162, 6.472], [3.623, 8.076, 7.018], [1.925, 4.165, 10.311], [4.406, 7.649, 12.277], [5.194, 0.178, 8.08], [0.514, 9.245, 5.415], [6.644, 5.122, 7.023], [0.252, 3.848, 5.523], [9.777, 5.136, 5.762], [6.212, 2.861, 12.777], [2.683, 1.35, 15.889], [8.309, 4.967, 5.04], [1.756, 10.099, 17.927], [5.445, 8.476, 22.149], [5.446, 5.758, 21.965], [1.948, 7.012, 23.547], [1.947, 5.758, 21.965], [2.728, 9.946, 13.986], [8.736, 5.945, 19.839], [5.443, 1.756, 23.538], [7.22, 7.158, 20.375], [3.693, 0.464, 23.903], [3.677, 9.805, 20.342], [7.194, 9.594, 22.435], [0.195, 4.349, 22.453], [1.942, 3.232, 22.156], [5.701, 3.864, 16.016], [7.192, 2.904, 23.972], [8.942, 1.757, 23.541], [8.945, 3.235, 22.16], [4.074, 1.508, 19.089], [3.601, 3.431, 18.637], [1.763, 2.38, 19.331], [7.194, 8.158, 23.969], [1.938, 0.508, 21.952], [8.949, 5.763, 21.971], [8.942, 0.51, 21.952], [1.947, 8.479, 22.149], [2.672, 7.945, 15.515], [0.192, 2.903, 23.974], [5.443, 0.506, 21.951], [5.594, 3.84, 18.195], [3.695, 4.346, 22.445], [2.19, 0.501, 19.719], [0.202, 4.732, 20.328], [1.828, 9.855, 15.754], [3.696, 8.16, 23.968], [1.924, 6.113, 19.866], [7.506, 3.23, 18.56], [0.215, 3.533, 18.652], [9.023, 4.61, 18.231], [3.633, 7.171, 20.175], [5.446, 7.01, 23.548], [7.388, 4.392, 20.26], [1.938, 4.772, 18.287], [9.31, 2.198, 19.258], [7.192, 0.462, 23.908], [3.698, 5.715, 23.92], [6.991, 1.251, 18.83], [10.368, 7.213, 19.715], [3.538, 4.546, 20.252], [3.696, 9.595, 22.431], [7.211, 9.823, 20.424], [5.294, 0.536, 15.667], [7.196, 5.715, 23.925], [9.514, 7.718, 11.427], [8.946, 8.481, 22.157], [0.266, 10.029, 20.128], [8.79, 0.343, 19.77], [5.445, 3.231, 22.153], [0.203, 5.716, 23.928], [1.942, 1.756, 23.54], [3.69, 3.937, 16.529], [5.455, 0.15, 19.743], [7.346, 0.148, 12.524], [0.124, 7.627, 13.928], [0.197, 9.597, 22.433], [0.19, 0.462, 23.908], [8.948, 7.014, 23.553], [0.28, 8.695, 18.414], [7.194, 4.349, 22.45], [5.642, 9.29, 18.315], [3.693, 2.904, 23.969], [0.2, 8.159, 23.967], [1.855, 7.343, 18.177], [6.926, 10.352, 16.507], [5.475, 7.055, 19.357], [2.532, 5.573, 13.879], [8.965, 9.73, 18.12], [0.332, 0.753, 15.338], [7.448, 6.696, 17.941], [0.536, 2.891, 16.828], [7.87, 0.268, 14.659], [4.443, 6.426, 17.596], [6.711, 8.313, 15.951], [3.909, 1.219, 13.997], [8.758, 6.79, 12.995], [0.086, 2.436, 12.067], [1.406, 4.378, 12.461], [7.282, 2.753, 16.532], [0.869, 8.409, 9.794], [1.122, 3.012, 14.351], [2.674, 6.044, 16.434], [2.547, 7.72, 13.214], [6.845, 8.722, 12.47], [3.026, 2.032, 12.181], [9.535, 1.959, 13.956], [0.122, 8.588, 16.345]]}, "structure_after_r2SCAN": {"cell_angstrom": [10.5, 10.5, 29.0], "elements": "Si O O Si O O O O O O O O O O Si O O O O Si O Si O Si O O O Si O O Si O Si Si O O O O O Si O O Si Si Si Si Si O O O O O O Si Si O O O Si Si Si Si O O O O O O Si Si O O O O O Hf O O Hf Hf O O O Hf Hf O Hf O Hf O O Hf O O O O O O O O O O Hf Hf O Hf O Hf Hf Hf O O Hf O O O O O O O O Hf O O O O O O Hf O O Hf O Hf Hf O Hf O Hf Hf Hf O O O O Pa Pa O O O O O O O O Lu Lu O Pa O O O Pa Lu O O Lu O", "tags": "011000001100101101111111010100100110011011101011111001101100001100000110122221121212221222111222221221211121111121112211121121211222111122212122111111111111111111111111", "positions_angstrom": [[5.218, 5.362, 7.791], [1.578, 6.662, 11.607], [10.236, 3.422, 9.066], [4.324, 3.213, 5.902], [1.137, 1.319, 5.718], [6.629, 0.207, 5.92], [0.399, 10.289, 7.872], [4.559, 6.758, 7.232], [1.822, 1.623, 9.649], [5.709, 1.441, 12.634], [2.836, 3.386, 5.26], [2.194, 7.564, 6.448], [10.484, 5.926, 9.644], [7.838, 1.337, 8.038], [1.334, 3.064, 9.127], [8.057, 4.852, 9.648], [4.456, 1.588, 6.031], [8.862, 9.443, 9.094], [6.702, 6.462, 11.326], [5.778, 7.88, 11.46], [5.44, 5.42, 9.367], [4.496, 9.71, 9.256], [3.723, 0.013, 10.448], [10.241, 7.375, 15.318], [0.028, 6.51, 5.299], [10.1, 5.083, 12.832], [10.154, 7.907, 7.453], [0.37, 7.131, 10.645], [5.563, 3.87, 5.026], [4.366, 4.037, 7.325], [2.512, 0.983, 10.948], [4.326, 9.26, 6.079], [7.028, 4.199, 5.728], [9.524, 4.865, 8.915], [8.629, 6.952, 15.279], [3.38, 8.829, 8.444], [7.637, 2.713, 5.936], [5.536, 8.677, 10.033], [7.634, 3.098, 13.306], [1.472, 2.885, 5.996], [6.421, 5.562, 15.63], [9.652, 1.15, 10.123], [7.207, 6.902, 16.195], [0.607, 7.782, 6.13], [1.327, 2.25, 15.488], [0.201, 0.11, 6.251], [10.318, 1.082, 11.588], [0.495, 6.112, 15.966], [1.199, 0.199, 11.611], [5.072, 3.6, 13.778], [7.223, 0.463, 10.504], [1.792, 2.91, 7.588], [9.182, 0.542, 5.939], [6.644, 5.101, 10.389], [8.369, 0.485, 9.358], [9.522, 5.233, 7.349], [6.189, 3.84, 11.285], [9.196, 0.502, 12.635], [10.381, 8.952, 8.685], [7.81, 1.194, 6.436], [5.103, 0.162, 6.472], [3.623, 8.076, 7.018], [1.92, 4.083, 10.265], [4.414, 7.679, 12.228], [5.194, 0.178, 8.08], [0.514, 9.245, 5.415], [6.644, 5.122, 7.023], [0.252, 3.848, 5.523], [9.777, 5.136, 5.762], [6.165, 3.044, 12.696], [2.624, 1.397, 16.028], [8.309, 4.967, 5.04], [1.671, 10.148, 17.799], [5.349, 8.483, 21.937], [5.35, 5.764, 21.753], [1.852, 7.018, 23.334], [1.851, 5.765, 21.753], [2.875, 10.142, 13.975], [8.63, 6.091, 19.621], [5.347, 1.763, 23.326], [7.015, 7.134, 20.203], [3.597, 0.47, 23.691], [3.591, 9.844, 20.11], [7.098, 9.601, 22.223], [0.099, 4.356, 22.24], [1.846, 3.238, 21.944], [5.744, 3.679, 15.774], [7.096, 2.91, 23.76], [8.846, 1.763, 23.329], [8.849, 3.241, 21.948], [4.002, 1.671, 19.11], [3.545, 3.464, 18.323], [1.684, 2.41, 18.874], [7.098, 8.165, 23.756], [1.842, 0.514, 21.739], [8.853, 5.769, 21.759], [8.846, 0.516, 21.74], [1.851, 8.485, 21.936], [2.599, 8.1, 15.443], [0.097, 2.91, 23.762], [5.347, 0.512, 21.739], [5.598, 3.815, 17.943], [3.599, 4.353, 22.233], [2.1, 0.578, 19.55], [0.161, 4.741, 20.081], [1.785, 9.978, 15.64], [3.6, 8.166, 23.755], [1.84, 6.216, 19.63], [7.523, 3.303, 18.354], [0.17, 3.653, 18.308], [8.969, 4.725, 18.054], [3.61, 7.109, 20.042], [5.35, 7.017, 23.335], [7.19, 4.511, 20.029], [1.922, 4.853, 18.045], [9.328, 2.258, 18.968], [7.096, 0.468, 23.696], [3.602, 5.722, 23.708], [6.943, 1.379, 18.74], [10.29, 7.29, 19.569], [3.613, 4.543, 20.011], [3.6, 9.601, 22.219], [7.069, 9.817, 20.169], [5.367, 1.473, 15.59], [7.1, 5.722, 23.713], [9.507, 7.644, 11.299], [8.85, 8.488, 21.945], [0.175, 10.096, 19.953], [8.67, 0.426, 19.564], [5.349, 3.237, 21.941], [0.107, 5.722, 23.716], [1.846, 1.763, 23.327], [3.724, 3.976, 16.286], [5.342, 0.281, 19.604], [7.238, 0.12, 12.417], [0.062, 7.742, 13.801], [0.101, 9.603, 22.221], [0.094, 0.468, 23.696], [8.852, 7.02, 23.341], [0.185, 8.785, 18.256], [7.099, 4.355, 22.238], [5.367, 9.9, 17.73], [3.597, 2.911, 23.756], [0.104, 8.166, 23.755], [1.752, 7.438, 18.012], [6.713, 10.562, 16.376], [5.345, 6.342, 19.34], [2.597, 5.847, 13.971], [8.875, 9.842, 17.954], [0.399, 0.951, 14.994], [7.428, 6.751, 17.796], [0.276, 3.088, 16.352], [7.646, 0.378, 14.581], [4.332, 6.322, 17.465], [6.635, 8.405, 15.863], [3.775, 1.621, 13.977], [8.782, 6.738, 12.903], [0.051, 2.544, 12.259], [1.449, 4.382, 12.36], [7.531, 2.813, 16.332], [0.898, 8.409, 9.772], [1.885, 3.163, 14.23], [2.651, 6.078, 16.143], [2.561, 7.863, 13.151], [6.855, 8.692, 12.417], [3.012, 2.097, 12.003], [9.126, 2.133, 14.285], [0.027, 8.742, 16.184]]}, "run_times": ["melt and quench of 2 cells with the learned potential PET-MAD, 64 runs (168 atoms): 2,762 to 5,632 s each on 4 vCPUs (AMD EPYC, Intel Xeon).", "r²SCAN relaxation, 128 runs (168 atoms): 359 to 2,607 s each on 16 vCPUs (AMD EPYC, Intel Xeon).", "HSE06 single point, 4 runs (168 atoms): 468 to 1,078 s each on 16 vCPUs (AMD EPYC, Intel Xeon)."]}